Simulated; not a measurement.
{"series": "In on Ti's site in different crystals", "what_changes": "the host, in order of its band gap", "about": "These values are gathered from the members' own records, and the series may have further members that aren't given here. A pair of members is compared in the methods that have both. The methods disagree on it if two put it in opposite orders, each by more than any stated margin, and it's otherwise too close to tell if one is within that margin. Signs are counted likewise. A percentage is null where the mean size is within the margin. Agreement between methods doesn't show that they're right.", "quantities": [{"quantity": "the donor level, at which it stops being positive, in eV below the conduction-band bottom", "methods_and_checks": ["Each member is one guest atom in a supercell at one k-point, corrected for the cell's size, and usually by a larger cell in r²SCAN, which in narrow gaps has four. With VASP its structures were searched for in PBEsol and relaxed in r²SCAN, with rVV10 where that is named. The hybrids HSE06 and DD-RSH-CAM, in our DFT code, start mainly from those and from each other's, and r²SCAN's levels are set against HSE06's band edges, so the three aren't independent. Spin–orbit coupling is left out. Where an element has several sites, members may be on different ones. A value that isn't settled is left out, and the members' own records have further doubts. On 104 measured levels r²SCAN was 14% of the gap off on average, which passed our mark. It missed on 3d metals on a site and in Ge. On 105 measured levels HSE06 was 13% of the gap off on average, which passed our mark. It missed on 3d metals on a site, on interstitials and in Ge. On 98 measured levels DD-RSH-CAM was 16% of the gap off on average, which passed our mark. It missed on 3d metals on a site, on interstitials, in Ge, on single acceptors, on interstitial hydrogen and on 3d metals. The tests of the method as it's run here weren't blind: the calculation, and our rules for which values count, were refined after results on those cases had been seen, though nothing was fitted to them. In earlier blind tests against measurement, all three passed our mark on hydrogen and missed it on single donors, and r²SCAN passed it on 3d metals and missed it on single acceptors. A level in the gap is never negative, so the tally of signs says nothing here."], "members": [{"member": "PbTiO3 (P4mm)", "note": "None is counted, though there may be one, in r²SCAN. It isn't settled in HSE06 and DD-RSH-CAM."}, {"member": "TiO2 (P4_2/mnm)", "note": "It is (+1/−1) in each method. It rests on an O–O bond that is hardly bound to the guest, if at all, in HSE06 and DD-RSH-CAM.", "r²SCAN": 3.13, "HSE06": 2.92, "DD-RSH-CAM": 3.28}, {"member": "SrTiO3 (Pm-3m)", "note": "It is (+1/−1) in each method. It rests on an O–O bond that is hardly bound to the guest, if at all, in each method. The host is probably unstable at 0 K.", "r²SCAN": 2.94, "HSE06": 2.81, "DD-RSH-CAM": 3.24}, {"member": "TiO2 (I4_1/amd)", "note": "It is (+1/−1) in HSE06. It is (+2/0) in DD-RSH-CAM.", "r²SCAN": 2.85, "HSE06": 2.62, "DD-RSH-CAM": 3.18}, {"member": "BaTiO3 (R3m)", "note": "It is (+1/−1) in each method. It rests on an O–O bond that is hardly bound to the guest, if at all, in each method.", "r²SCAN": 3.57, "HSE06": 3.52, "DD-RSH-CAM": 3.94}], "agreement": {"margin": 0.05, "all methods": {"on_each_member's_sign": {"agree": 4, "disagree": 0}, "on_each_pair's_order": {"agree": 5, "disagree": 0, "too_close_to_tell": 1}}, "HSE06 against r²SCAN": {"on_each_member's_sign": {"agree": 4, "disagree": 0}, "on_each_pair's_order": {"agree": 6, "disagree": 0}, "mean_difference": -0.155, "mean_absolute_difference_as_percent_of_the_mean_size": 5.0, "mean_absolute_difference_in_changes_between_members_as_percent_of_their_mean_size": 26.4}, "DD-RSH-CAM against r²SCAN": {"on_each_member's_sign": {"agree": 4, "disagree": 0}, "on_each_pair's_order": {"agree": 5, "disagree": 0, "too_close_to_tell": 1}, "mean_difference": 0.288, "mean_absolute_difference_as_percent_of_the_mean_size": 9.2, "mean_absolute_difference_in_changes_between_members_as_percent_of_their_mean_size": 29.4}}}, {"quantity": "the acceptor level, at which it turns negative, in eV above the valence-band top", "methods_and_checks": ["Each member is one guest atom in a supercell at one k-point, corrected for the cell's size, and usually by a larger cell in r²SCAN, which in narrow gaps has four. With VASP its structures were searched for in PBEsol and relaxed in r²SCAN, with rVV10 where that is named. The hybrids HSE06 and DD-RSH-CAM, in our DFT code, start mainly from those and from each other's, and r²SCAN's levels are set against HSE06's band edges, so the three aren't independent. Spin–orbit coupling is left out. Where an element has several sites, members may be on different ones. A value that isn't settled is left out, and the members' own records have further doubts. On 104 measured levels r²SCAN was 14% of the gap off on average, which passed our mark. It missed on 3d metals on a site and in Ge. On 105 measured levels HSE06 was 13% of the gap off on average, which passed our mark. It missed on 3d metals on a site, on interstitials and in Ge. On 98 measured levels DD-RSH-CAM was 16% of the gap off on average, which passed our mark. It missed on 3d metals on a site, on interstitials, in Ge, on single acceptors, on interstitial hydrogen and on 3d metals. The tests of the method as it's run here weren't blind: the calculation, and our rules for which values count, were refined after results on those cases had been seen, though nothing was fitted to them. In earlier blind tests against measurement, all three passed our mark on hydrogen and missed it on single donors, and r²SCAN passed it on 3d metals and missed it on single acceptors. A level in the gap is never negative, so the tally of signs says nothing here."], "members": [{"member": "PbTiO3 (P4mm)", "note": "None is counted, though there may be one, in r²SCAN. It isn't settled in HSE06.", "DD-RSH-CAM": 0.48}, {"member": "TiO2 (P4_2/mnm)", "note": "It is (+1/−1) in each method. It rests on an O–O bond that is hardly bound to the guest, if at all, in HSE06 and DD-RSH-CAM.", "r²SCAN": 0.24, "HSE06": 0.5, "DD-RSH-CAM": 0.83}, {"member": "SrTiO3 (Pm-3m)", "note": "It is (+1/−1) in each method. It rests on an O–O bond that is hardly bound to the guest, if at all, in each method. The host is probably unstable at 0 K.", "r²SCAN": 0.4, "HSE06": 0.52, "DD-RSH-CAM": 1.03}, {"member": "TiO2 (I4_1/amd)", "note": "It is (+1/−1) in HSE06.", "r²SCAN": 0.85, "HSE06": 1.06, "DD-RSH-CAM": 1.72}, {"member": "BaTiO3 (R3m)", "note": "It is (+1/−1) in each method. It rests on an O–O bond that is hardly bound to the guest, if at all, in each method.", "r²SCAN": 0.39, "HSE06": 0.64, "DD-RSH-CAM": 1.25}], "agreement": {"margin": 0.05, "all methods": {"on_each_member's_sign": {"agree": 4, "disagree": 0}, "on_each_pair's_order": {"agree": 4, "disagree": 0, "too_close_to_tell": 2}}, "r²SCAN against DD-RSH-CAM": {"on_each_member's_sign": {"agree": 4, "disagree": 0}, "on_each_pair's_order": {"agree": 5, "disagree": 0, "too_close_to_tell": 1}, "mean_difference": -0.738, "mean_absolute_difference_as_percent_of_the_mean_size": 61.1, "mean_absolute_difference_in_changes_between_members_as_percent_of_their_mean_size": 37.0}, "HSE06 against DD-RSH-CAM": {"on_each_member's_sign": {"agree": 4, "disagree": 0}, "on_each_pair's_order": {"agree": 5, "disagree": 0, "too_close_to_tell": 1}, "mean_difference": -0.527, "mean_absolute_difference_as_percent_of_the_mean_size": 43.7, "mean_absolute_difference_in_changes_between_members_as_percent_of_their_mean_size": 37.7}}}, {"quantity": "formation energy from the elements at 0 K, with the Fermi level in mid-gap, in eV", "methods_and_checks": ["The guest comes from its element at 0 K, and any atom that it replaces returns to its own, so no compound limits their chemical potentials. The Fermi level is in the middle of HSE06's gap, and each method has its own lowest charge there. The elements have r²SCAN's structures and magnetic orders in each method, but for weak moments and moves worth under 0.05 eV, and any change that r²SCAN found in a larger supercell is added in each. Unless it's noted otherwise, the r²SCAN and rev-vdW-DF2 values are VASP's, shifted by our DFT code's difference from it on single points in r²SCAN. The HSE06 value comes from the same code and supercells as its levels, with no dispersion forces. The rev-vdW-DF2 value comes from single points in VASP on r²SCAN's structures and spins, at each charge within 0.5 eV of the lowest in r²SCAN. HSE06's and rev-vdW-DF2's formation energies haven't been checked against measurements."], "members": [{"member": "PbTiO3 (P4mm)", "note": "HSE06's value rests on elemental Ti, and a hybrid is poorly suited to a metal with partly filled d bands.", "r²SCAN": 5.12, "HSE06": 5.41, "rev-vdW-DF2": 5.14}, {"member": "TiO2 (P4_2/mnm)", "note": "HSE06's value rests on elemental Ti, and a hybrid is poorly suited to a metal with partly filled d bands.", "r²SCAN": 5.48, "HSE06": 5.73, "rev-vdW-DF2": 5.53}, {"member": "BaTiO3 (P4mm)", "note": "HSE06's value rests on elemental Ti, and a hybrid is poorly suited to a metal with partly filled d bands. The host is probably unstable at 0 K.", "r²SCAN": 5.57, "HSE06": 5.7, "rev-vdW-DF2": 5.68}, {"member": "SrTiO3 (Pm-3m)", "note": "HSE06's value rests on elemental Ti, and a hybrid is poorly suited to a metal with partly filled d bands. The host is probably unstable at 0 K.", "r²SCAN": 6.26, "HSE06": 6.4, "rev-vdW-DF2": 6.3}, {"member": "TiO2 (I4_1/amd)", "note": "HSE06's value rests on elemental Ti, and a hybrid is poorly suited to a metal with partly filled d bands.", "r²SCAN": 6.34, "HSE06": 6.61, "rev-vdW-DF2": 6.38}, {"member": "BaTiO3 (R3m)", "note": "HSE06's value rests on elemental Ti, and a hybrid is poorly suited to a metal with partly filled d bands.", "r²SCAN": 5.46, "HSE06": 5.62, "rev-vdW-DF2": 5.55}], "agreement": {"margin": 0.1, "all methods": {"on_each_member's_sign": {"agree": 6, "disagree": 0}, "on_each_pair's_order": {"agree": 11, "disagree": 0, "too_close_to_tell": 4}}, "HSE06 against r²SCAN": {"on_each_member's_sign": {"agree": 6, "disagree": 0}, "on_each_pair's_order": {"agree": 11, "disagree": 0, "too_close_to_tell": 4}, "mean_difference": 0.207, "mean_absolute_difference_as_percent_of_the_mean_size": 3.6, "mean_absolute_difference_in_changes_between_members_as_percent_of_their_mean_size": 14.9}, "rev-vdW-DF2 against r²SCAN": {"on_each_member's_sign": {"agree": 6, "disagree": 0}, "on_each_pair's_order": {"agree": 12, "disagree": 0, "too_close_to_tell": 3}, "mean_difference": 0.0583, "mean_absolute_difference_as_percent_of_the_mean_size": 1.0, "mean_absolute_difference_in_changes_between_members_as_percent_of_their_mean_size": 7.1}}}]}